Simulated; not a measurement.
{"formula": "MgIn2S4", "space_group": "P-1", "property": "refractive index and optical absorption", "method": {"name": "r²SCAN+rVV10 by independent particles, moved to HSE06's gap, without excitons, local fields, phonons or spin–orbit coupling", "program": "dft", "known_error": "In our tests on 54 crystals with direct gaps over 1.2 eV, it missed the refractive index measured below the gap by 3% on average, while Abbe numbers were about a quarter too high, and absorption near the edge was often only half the measured."}, "notes": ["Local fields would lower the index and the absorption most for light polarised perpendicular to its layers. In our tests on four layered semiconductors, that index less the one within the layers was 0.2 to 0.6 too high, so a large birefringence may be half the real one, and a small one many times too small or of the wrong sign.", "The onsets share the error of HSE06's gap. In our tests on 150 semiconductors to which it gave 1 to 4 eV, HSE06 missed the measured gap by 0.3 eV on average, and was up to about 1 eV too narrow in ionic ones.", "The remaining notes are on the crystal's structure and ground state.", "The gap in r²SCAN+rVV10 is typically 20 to 30% too narrow, by our tests."], "values": {"refractive_index_at_long_wavelengths": 2.31, "electronic_permittivity": 5.34, "refractive_index_at_589_nm": 2.44, "refractive_index_at_589_nm_by_polarisation": {"at 23° from a": 2.41, "at 23° from b": 2.41, "perpendicular to the ab plane": 2.48}, "birefringence_at_long_wavelengths": 0.053, "birefringence_at_589_nm": 0.074, "abbe_number": 13, "onset_of_direct_absorption_at_1_per_μm_eV": 2.84, "onset_above_band_gap_eV": 0.18, "onset_of_direct_absorption_at_10_per_μm_eV": 3.83, "direct_absorption_at_589_nm_per_μm": 0, "efficiency_of_an_ideal_solar_cell_0.5_μm_thick_by_direct_absorption_percent": 6.0}, "structure": {"cell": {"a": 6.77, "b": 7.818, "c": 12.769, "alpha": 81.12, "beta": 84.92, "gamma": 89.97}, "sites": [["Mg", "2i", 0.1328, 0.1996, 0.1997], ["Mg", "2i", 0.2493, 0.3747, 0.4985], ["In", "2i", 0.1392, 0.6997, 0.2011], ["In", "2i", 0.2401, 0.8755, 0.5002], ["In", "2i", 0.3699, 0.046, 0.8014], ["In", "2i", 0.3697, 0.5554, 0.7974], ["S", "2i", 0.0988, 0.6478, 0.3945], ["S", "2i", 0.105, 0.154, 0.3918], ["S", "2i", 0.1837, 0.7798, 0.879], ["S", "2i", 0.1865, 0.2815, 0.8785], ["S", "2i", 0.3103, 0.9723, 0.1202], ["S", "2i", 0.3121, 0.467, 0.1217], ["S", "2i", 0.3986, 0.5981, 0.6036], ["S", "2i", 0.4009, 0.1008, 0.6062]], "relaxed_in": "r²SCAN+rVV10", "starting_structure": "a calculated one from the Alexandria database"}, "ground_state": {"method": "r²SCAN+rVV10", "program": "dft", "energy_above_hull_meV_per_atom": 24, "magnetic_order": "none"}, "notes_on_the_results": {"notes": ["Every transition is moved up by 0.55 eV, which makes the least direct gap 2.79 eV, as in HSE06. The band gap in HSE06 is 2.66 eV, and without phonons nothing is absorbed between the two.", "The transition across r²SCAN+rVV10's least direct gap, at Γ, is allowed: its Kane energy 2|p|²/m is 3.47 eV, as a mean over polarisations. That is summed over the 2 transitions within about 0.03 eV of the lowest. Another strong transition lies only 0.07 eV higher, and isn't counted.", "The polarisations' onsets lie close together: their spread, from where one reaches 1 per μm to where all do, is 0.07 eV.", "Up to 10 eV, the mean ε₂, smoothed by 0.1 eV, has peaks of 8.3 at 5.9 eV and 8.3 at 7.3 eV.", "Sunlight (AM1.5G) offers 4.4 mA/cm² above the band gap of 2.66 eV, of which a film 500 nm thick on a mirror, with no reflection at its front, absorbs 2.8 by direct transitions. With only the radiative loss of a perfect absorber with that gap, a film's efficiency would be 6.0%.", "The remaining notes are on the crystal's structure and ground state.", "The crystal lies 24 meV per atom above another structure of this formula, one from the Materials Project in space group Fd-3m."]}, "run_times": {"this_property": ["HSE06 single point with band energies (28 atoms, 18 k-points, bands at 9 k-points): 29 s on 32 vCPUs (AMD EPYC).", "r²SCAN+rVV10 single point with independent-particle optics (28 atoms, 24 k-points, 242 bands, k·p interpolation between the k-points): 41 s on 16 vCPUs (AMD EPYC).", "r²SCAN+rVV10 single point with independent-particle optics (28 atoms, 24 k-points, 1 k-point for the optics, 48 empty bands): 23 s on 16 vCPUs (AMD EPYC).", "Together these used 33 vCPU-minutes."]}}